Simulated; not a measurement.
{"formula": "Lu2TiO5", "space_group": "Pnma", "property": "vacancy", "of": {"defect": "O vacancy", "site": ["O", "4c", 0.2635, 0.25, 0.3856], "charge": 0}, "method": {"name": "r²SCAN supercell, relaxed in a fixed cell", "program": "dft", "known_error": "In 25 pure metals the vacancy's energy was 0.3 eV from the measured one on average and up to 1.1 eV off, and O's in twelve oxides 0.8 eV and up to 1.9; no alloy or metallic compound was checked, and of magnetic compounds only two oxides, whose O vacancies were 0.3 and 0.9 eV too high."}, "notes": ["It is in a supercell of 96 atoms that repeats every 10.2 Å.", "In the compound the chemical potential of O is at most its element's, and wherever it is lower, the vacancy costs less by as much.", "Only the neutral defect was calculated, though in a crystal with a gap a charged one may cost less.", "An element's sites are numbered in the order in which the structure lists them.", "The remaining notes are on the crystal's structure and ground state.", "In a wide-gap oxide of Ti, V, Nb, Ta, Mo or W, the gap in r²SCAN is typically 0 to 15% below the measured edge of absorption, by our tests."], "caution": "The crystal's structure or ground state is in some doubt; see the notes after the results.", "values": {"formation_energy_with_its_atom_put_in_its_element_eV": 5.82, "the_same_with_no_atom_moved_eV": 6.02, "element_as": "O₂ molecules", "change_of_net_moment_muB": 0.0}, "structure": {"cell": {"a": 10.167, "b": 3.612, "c": 11.136}, "sites": [["Lu", "4c", 0.1203, 0.25, 0.2249], ["Lu", "4c", 0.1354, 0.25, 0.556], ["Ti", "4c", 0.1692, 0.25, 0.883], ["O", "4c", 0.2246, 0.25, 0.0458], ["O", "4c", 0.2504, 0.25, 0.7295], ["O", "4c", 0.2635, 0.25, 0.3856], ["O", "4c", 0.4947, 0.25, 0.106], ["O", "4c", 0.4991, 0.25, 0.6523]], "relaxed_in": "r²SCAN", "starting_structure": "a calculated one from the Materials Project"}, "ground_state": {"method": "r²SCAN", "program": "dft", "energy_above_hull_meV_per_atom": 0, "magnetic_order": "none"}, "notes_on_the_results": {"notes": ["Of the sites that DFT relaxed, the cheapest is O3.", "Relaxing moves the nearest atoms: 2 Ti by 0.02 Å inwards; 2 Lu by 0.04 Å outwards.", "The crystal's gap in r²SCAN is 3.66 eV, and the vacancy leaves 2.0 electrons in it, about 2.5 eV above the valence band.", "A learned potential (PET-OMat) gave DFT its first guesses, and found no other low minimum by pushing the atoms around this vacancy. Also relaxed: O2, 0.25 eV higher (its largest move is O's 0.37 Å and its highest filled level lies about 2.7 eV above the valence band); O1, 0.65 eV higher (its largest move is O's 0.08 Å and its highest filled level lies about 3.1 eV above the valence band); O4, 1.09 eV higher (its largest move is O's 0.07 Å and its highest filled level lies about 3.1 eV above the valence band). A further site was relaxed only with that potential, which puts O5 higher, though it can misrank them.", "The remaining notes are on the crystal's structure and ground state.", "Only estimates put some other structures of this formula higher, so one may still be lower. They rest partly on a stored DFT result in the DFT code's r²SCAN+rVV10, shifted by a fit to the scale of the DFT code's r²SCAN, and partly on a structure that a learned potential relaxed, and DFT didn't."]}, "run_times": {"this_property": ["The learned potential PET-OMat, relaxations of a supercell with a vacancy (95 atoms, 5 defect positions): 3.4 min on 16 vCPUs (AMD EPYC).", "r²SCAN relaxation in a fixed cell, 6 runs (4 k-points): from 30 s (96 atoms, 4 steps) to 77 s (95 atoms, 9 steps) on 16 vCPUs (AMD EPYC), summing to 5.4 min.", "r²SCAN single point, 16 runs: from 15 s (32 atoms, 81 k-points) to 71 s (95 atoms, 3×3×3 k-mesh) on 16 vCPUs (AMD EPYC), summing to 12 min.", "r²SCAN single point (32 atoms, 12 k-points): 17 s on 4 vCPUs (AMD EPYC).", "Together these used 5.5 vCPU-hours.", "Its runs, timed or not, include those on the perfect crystal, but not any shared ones behind its element's energy."]}}